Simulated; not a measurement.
{"material": "amorphous SiO₂/largely crystalline HfO₂ with an oxide layer of 75% Po and 25% Ga", "family": "dipole layers between amorphous silica and largely crystalline hafnia", "design": {"dopant": "Po", "codopant": "Ga", "share": 25}, "added_cations_1e14_per_cm2": {"Ga": 1.81, "Po": 5.44}, "method": "Learned potentials made this structure. NEP89 quenched the two films, and PET-MAD relaxed them, and then, with every mass set to 25 u, melted the middle of the stack at 5000 K, held it at 3200 K for 4.5 ps, cooled it to 1400 K in 9 ps and then to 100 K, and relaxed it. r²SCAN at 500 eV (PAW, Γ point, dipole correction) then relaxed it for up to 12 steps, towards 0.12 eV/Å. Atoms tagged 0 stayed where the potentials put them, and those tagged 2 moved as one body. The undoped stacks' and crystalline oxides' values were calculated beforehand in the DFT code, with the same PAW files. A threshold shift is the vacuum step of a blank, which is the same stack with a layer of HfO₂, less this stack's.", "check_against_measurements": "This method missed its check: for six elements, differences between mean shifts were 0.32 V off, where 0.25 was allowed and predicting no change gives 0.44. That supports a large change's direction, and not its size. The other quantities are unchecked. No measured shift was compared for Ga. No measured shift was compared for Po.", "limits": "There is no silicon channel, gate metal or fixed charge, and the layer was put at the interface by hand. The potentials have no explicit long-range electrostatics. PET-MAD's energies favour large dipoles more than r²SCAN's do, so it probably exaggerates differences between layers. The slab's free faces can set its gap. The melt's height is fixed by an assumed volume for each oxide, which the added thickness mostly repeats.", "note": "This is one small glass. Its step scatters from glass to glass by 0.6 to 1.2 V, depending on the layer, so only the mean of many is a prediction. A state's shares are as the DFT code divides it among the atoms, and another division would give other shares.", "zero_of_the_shifts": "The blank only adds HfO₂ to HfO₂, which should shift nothing, yet its vacuum step lies 0.26 ± 0.05 V from that of the stack with no layer, for an unknown cause. So the zero of these shifts is unsure by about that much, and those from the blank were mostly more negative than the measured ones.", "threshold_shift_of_all_cells_V": {"mean": -0.705, "standard_error": 0.066, "cells": 123, "mean_from_the_stack_with_no_layer": -0.446}, "r2SCAN": {"vacuum_step_hafnia_less_silica_eV": -0.169, "slab_gap_eV": 2.305, "highest_filled_state_shares": {"O": 0.95, "Si": 0.0, "Hf": 0.05, "Po": 0.0, "Ga": 0.0}, "lowest_empty_state_shares": {"O": 0.44, "Si": 0.04, "Hf": 0.01, "Po": 0.51, "Ga": 0.0}, "threshold_shift_V": -1.419, "largest_force_left_eV_per_angstrom": 0.048, "dopants": {"Ga": {"effective_coordination_number": 3.93, "oxygen_bond_angstrom": 1.844, "share_of_its_oxygens_on_Si": 0.38, "share_of_its_oxygens_on_Hf": 0.62}, "Po": {"effective_coordination_number": 3.51, "oxygen_bond_angstrom": 2.069, "share_of_its_oxygens_on_Si": 0.53, "share_of_its_oxygens_on_Hf": 0.37}}, "Si_O_Si_bridges": 39, "oxygens_on_one_Si": 18, "O_O_bonds": 0}, "structure_from_the_learned_potentials": {"cell_angstrom": [10.5, 10.5, 29.0], "elements": "O Si O O Si O O O O O O O Si Si O O Si Si O O Si O O O O O O Si Si O Si Si O Si Si Si O Si O O O Si Si O O O O O Si Si O O Si Si O O O O O O Si O O O O Si O O O O Si O O O O Hf O O Hf O O O O O O O Hf O O O O O O Hf O O O O Hf O O O Hf Hf O O Hf Hf O O O O O O O O Hf O Hf O Hf Hf O Hf O Hf O Hf O Hf Hf O Hf O O Hf O Hf Hf O O Hf O Hf Po O O O Ga O Po O O Po O Po O Ga O O O Po O O O O Po", "tags": "11101010001001110000010010011111101100010101111100010010000101001011001012222211221111222121212211221211112221111112122212222121211121212221121111111111111111111111111", "positions_angstrom": [[2.64, 5.344, 10.106], [1.394, 7.681, 11.327], [0.015, 1.259, 10.008], [10.174, 3.996, 5.047], [5.529, 2.945, 10.921], [6.128, 1.006, 5.525], [4.121, 3.358, 10.241], [4.032, 7.667, 8.148], [0.287, 7.834, 7.363], [8.171, 8.088, 7.712], [3.766, 10.236, 12.713], [9.475, 1.37, 5.438], [5.433, 10.312, 6.419], [3.015, 3.986, 9.281], [9.636, 9.123, 9.682], [0.987, 9.051, 12.11], [9.619, 8.668, 8.112], [2.504, 10.096, 6.68], [2.319, 4.42, 5.425], [2.261, 8.677, 5.878], [0.765, 8.012, 5.818], [6.811, 6.718, 9.783], [1.303, 0.606, 6.308], [10.314, 9.224, 5.207], [6.645, 4.118, 10.588], [5.412, 8.695, 6.101], [7.575, 3.194, 5.349], [7.709, 6.457, 17.77], [4.843, 9.191, 11.971], [2.592, 4.765, 12.755], [6.439, 5.684, 10.987], [9.237, 0.201, 10.121], [10.006, 4.009, 9.646], [4.936, 7.294, 6.844], [3.287, 5.7, 11.571], [0.456, 2.824, 10.2], [6.409, 2.52, 7.651], [6.594, 1.3, 8.712], [6.242, 6.45, 7.291], [1.798, 2.923, 9.284], [8.523, 5.543, 8.271], [0.927, 8.068, 15.286], [10.264, 0.127, 6.092], [8.083, 0.91, 9.237], [0.662, 3.147, 11.764], [5.089, 7.928, 12.946], [4.88, 5.695, 11.479], [2.35, 8.851, 15.21], [9.132, 2.937, 5.755], [0.816, 5.0, 5.679], [6.099, 10.469, 7.902], [1.802, 7.98, 9.783], [6.217, 2.586, 6.026], [9.75, 4.507, 8.144], [2.778, 7.171, 11.985], [9.269, 3.171, 7.359], [0.504, 5.069, 7.277], [4.152, 6.164, 5.967], [0.719, 6.55, 5.115], [4.128, 9.032, 10.441], [3.755, 4.588, 6.198], [4.063, 0.95, 15.883], [2.544, 9.824, 8.272], [3.454, 4.271, 7.762], [7.744, 7.322, 16.368], [7.463, 6.754, 8.284], [5.395, 2.693, 12.486], [5.828, 1.608, 10.075], [3.888, 0.28, 6.278], [4.923, 3.544, 5.699], [3.184, 8.607, 9.174], [9.679, 10.195, 7.554], [0.849, 7.467, 16.808], [2.784, 2.401, 21.933], [0.059, 2.393, 22.128], [4.189, 7.643, 22.423], [2.817, 0.644, 23.884], [8.068, 0.645, 23.885], [10.223, 0.719, 18.205], [1.034, 0.656, 16.51], [0.052, 5.89, 22.132], [8.062, 4.144, 23.899], [9.235, 2.718, 18.078], [6.622, 3.948, 20.084], [6.188, 2.445, 15.173], [3.877, 5.51, 18.031], [9.436, 4.14, 22.424], [2.813, 4.142, 23.894], [0.378, 0.638, 23.943], [0.997, 6.669, 14.384], [2.776, 5.887, 21.936], [9.31, 5.987, 18.153], [8.026, 5.888, 21.938], [0.017, 4.166, 18.63], [8.035, 2.404, 21.938], [0.059, 9.388, 22.124], [6.607, 2.274, 18.13], [4.033, 7.713, 20.296], [1.526, 2.392, 23.516], [8.065, 7.641, 23.889], [1.696, 7.337, 19.427], [5.624, 7.648, 23.953], [8.093, 9.366, 15.963], [10.183, 0.812, 14.89], [0.297, 6.472, 11.528], [9.393, 3.96, 20.294], [4.189, 4.144, 22.423], [6.777, 2.396, 23.52], [5.305, 9.392, 22.132], [3.572, 9.84, 17.902], [8.974, 0.646, 20.016], [9.406, 7.89, 20.326], [7.117, 7.43, 18.924], [4.08, 4.145, 20.276], [6.381, 10.018, 16.56], [0.374, 7.641, 23.948], [5.462, 3.956, 18.569], [5.628, 0.644, 23.946], [9.44, 7.639, 22.42], [5.622, 4.144, 23.952], [7.773, 9.148, 19.767], [4.194, 0.646, 22.42], [2.813, 7.641, 23.891], [6.772, 5.893, 23.524], [5.31, 2.396, 22.131], [7.991, 2.572, 19.775], [5.302, 5.896, 22.137], [2.819, 9.305, 19.711], [2.783, 9.391, 21.935], [3.04, 5.95, 19.875], [10.444, 7.832, 18.629], [1.017, 2.145, 18.942], [1.525, 9.388, 23.516], [9.021, 0.69, 16.566], [8.035, 9.391, 21.936], [2.757, 2.517, 19.799], [0.371, 4.14, 23.95], [9.446, 0.64, 22.418], [6.775, 9.393, 23.518], [6.22, 10.316, 19.379], [6.828, 5.105, 17.482], [1.521, 5.888, 23.52], [9.002, 9.229, 18.036], [5.338, 0.625, 17.794], [1.969, 0.347, 11.963], [7.714, 8.383, 13.986], [4.0, 4.218, 15.491], [4.072, 2.417, 18.299], [7.723, 9.926, 12.785], [7.314, 6.189, 12.249], [6.556, 6.745, 14.074], [1.627, 4.47, 19.766], [3.508, 0.648, 20.295], [2.715, 5.641, 16.283], [0.937, 9.719, 19.017], [7.976, 3.426, 15.734], [9.658, 2.77, 14.702], [2.665, 10.296, 16.289], [7.946, 5.003, 14.502], [9.004, 0.084, 11.692], [6.242, 9.942, 11.783], [0.52, 5.008, 12.984], [1.406, 0.935, 13.747], [1.252, 4.482, 16.934], [10.192, 9.098, 15.058], [8.279, 0.24, 14.311], [4.35, 2.434, 14.408]]}, "structure_after_r2SCAN": {"cell_angstrom": [10.5, 10.5, 29.0], "elements": "O Si O O Si O O O O O O O Si Si O O Si Si O O Si O O O O O O Si Si O Si Si O Si Si Si O Si O O O Si Si O O O O O Si Si O O Si Si O O O O O O Si O O O O Si O O O O Si O O O O Hf O O Hf O O O O O O O Hf O O O O O O Hf O O O O Hf O O O Hf Hf O O Hf Hf O O O O O O O O Hf O Hf O Hf Hf O Hf O Hf O Hf O Hf Hf O Hf O O Hf O Hf Hf O O Hf O Hf Po O O O Ga O Po O O Po O Po O Ga O O O Po O O O O Po", "tags": "11101010001001110000010010011111101100010101111100010010000101001011001012222211221111222121212211221211112221111112122212222121211121212221121111111111111111111111111", "positions_angstrom": [[2.667, 5.35, 10.116], [1.403, 7.689, 11.293], [0.046, 1.287, 9.984], [10.174, 3.996, 5.047], [5.551, 2.977, 10.875], [6.128, 1.006, 5.525], [4.123, 3.342, 10.218], [4.032, 7.667, 8.148], [0.287, 7.834, 7.363], [8.171, 8.088, 7.712], [3.846, 10.283, 12.665], [9.475, 1.37, 5.438], [5.433, 10.312, 6.419], [3.018, 3.996, 9.281], [9.649, 9.14, 9.676], [1.042, 9.101, 12.02], [9.619, 8.668, 8.112], [2.504, 10.096, 6.68], [2.319, 4.42, 5.425], [2.261, 8.677, 5.878], [0.765, 8.012, 5.818], [6.808, 6.755, 9.78], [1.303, 0.606, 6.308], [10.314, 9.224, 5.207], [6.645, 4.151, 10.495], [5.412, 8.695, 6.101], [7.575, 3.194, 5.349], [7.767, 6.584, 17.623], [4.9, 9.196, 11.939], [2.585, 4.795, 12.765], [6.456, 5.699, 10.975], [9.269, 0.233, 10.086], [10.003, 4.03, 9.646], [4.936, 7.294, 6.844], [3.307, 5.708, 11.586], [0.459, 2.856, 10.205], [6.409, 2.52, 7.651], [6.594, 1.3, 8.712], [6.242, 6.45, 7.291], [1.799, 2.944, 9.287], [8.523, 5.543, 8.271], [0.98, 8.163, 15.158], [10.264, 0.127, 6.092], [8.097, 0.933, 9.214], [0.655, 3.223, 11.755], [5.171, 7.951, 12.915], [4.903, 5.692, 11.504], [2.406, 8.943, 15.049], [9.132, 2.937, 5.755], [0.816, 5.0, 5.679], [6.099, 10.469, 7.902], [1.807, 7.945, 9.742], [6.217, 2.586, 6.026], [9.75, 4.507, 8.144], [2.785, 7.184, 11.96], [9.269, 3.171, 7.359], [0.504, 5.069, 7.277], [4.152, 6.164, 5.967], [0.719, 6.55, 5.115], [4.101, 9.052, 10.433], [3.755, 4.588, 6.198], [4.123, 1.061, 15.744], [2.544, 9.824, 8.272], [3.454, 4.271, 7.762], [7.758, 7.448, 16.214], [7.463, 6.754, 8.284], [5.441, 2.767, 12.439], [5.833, 1.613, 10.067], [3.888, 0.28, 6.278], [4.923, 3.544, 5.699], [3.181, 8.602, 9.164], [9.679, 10.195, 7.554], [0.965, 7.56, 16.68], [2.854, 2.548, 21.757], [0.129, 2.54, 21.951], [4.258, 7.789, 22.247], [2.887, 0.791, 23.708], [8.138, 0.791, 23.708], [10.308, 0.859, 18.038], [1.11, 0.77, 16.325], [0.122, 6.036, 21.956], [8.132, 4.29, 23.722], [9.283, 2.896, 17.869], [6.696, 4.104, 19.891], [6.248, 2.678, 15.053], [3.936, 5.682, 17.852], [9.505, 4.286, 22.247], [2.882, 4.288, 23.717], [0.448, 0.785, 23.766], [1.021, 6.763, 14.259], [2.846, 6.034, 21.76], [9.367, 6.134, 17.97], [8.096, 6.034, 21.761], [0.094, 4.31, 18.456], [8.105, 2.55, 21.761], [0.129, 9.534, 21.948], [6.662, 2.412, 17.959], [4.104, 7.862, 20.11], [1.596, 2.539, 23.339], [8.135, 7.787, 23.712], [1.743, 7.48, 19.307], [5.694, 7.794, 23.777], [8.136, 9.5, 15.851], [10.243, 0.906, 14.721], [0.288, 6.504, 11.504], [9.467, 4.09, 20.103], [4.258, 4.29, 22.246], [6.847, 2.542, 23.344], [5.375, 9.539, 21.955], [3.632, 9.944, 17.746], [9.037, 0.787, 19.803], [9.471, 8.042, 20.144], [7.182, 7.573, 18.762], [4.15, 4.287, 20.085], [6.431, 10.166, 16.432], [0.444, 7.788, 23.772], [5.516, 4.094, 18.394], [5.698, 0.79, 23.769], [9.51, 7.785, 22.244], [5.691, 4.29, 23.776], [7.845, 9.297, 19.61], [4.264, 0.792, 22.243], [2.883, 7.787, 23.714], [6.842, 6.039, 23.347], [5.38, 2.543, 21.954], [8.05, 2.727, 19.612], [5.372, 6.042, 21.96], [2.875, 9.44, 19.57], [2.853, 9.538, 21.758], [3.106, 6.104, 19.722], [10.517, 7.982, 18.473], [1.068, 2.304, 18.758], [1.595, 9.535, 23.339], [9.09, 0.846, 16.402], [8.105, 9.538, 21.76], [2.818, 2.667, 19.631], [0.441, 4.286, 23.773], [9.515, 0.786, 22.242], [6.845, 9.539, 23.341], [6.285, 10.466, 19.25], [6.894, 5.23, 17.3], [1.591, 6.034, 23.343], [9.067, 9.363, 17.854], [5.375, 0.756, 17.686], [2.088, 0.33, 11.856], [7.807, 8.43, 13.88], [4.076, 4.357, 15.386], [4.116, 2.564, 18.114], [7.756, 9.954, 12.701], [7.379, 6.129, 12.224], [6.716, 6.766, 14.054], [1.706, 4.611, 19.568], [3.583, 0.793, 20.096], [2.783, 5.773, 16.132], [1.001, 9.859, 18.83], [8.093, 3.482, 15.657], [9.747, 2.878, 14.556], [2.736, 10.383, 16.131], [8.174, 5.17, 14.532], [9.056, 0.142, 11.659], [6.298, 9.932, 11.664], [0.515, 5.069, 12.966], [1.473, 1.012, 13.561], [1.312, 4.612, 16.724], [10.246, 9.201, 14.954], [8.307, 0.341, 14.196], [4.405, 2.572, 14.341]]}, "run_times": ["melt and quench of 2 cells with the learned potential PET-MAD, 64 runs (167 atoms): 2,151 to 11,276 s each on 4 vCPUs (AMD EPYC, Intel Xeon).", "r²SCAN relaxation, 127 runs (167 atoms): 520 to 3,984 s each on 16 vCPUs (AMD EPYC, Intel Xeon).", "HSE06 single point, 4 runs (167 atoms): 663 to 1,108 s each on 16 vCPUs (AMD EPYC, Intel Xeon)."]}